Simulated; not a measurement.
{"formula": "Mg14SiBi", "space_group": "P-6m2", "property": "Bader charges", "method": {"name": "r²SCAN, with Bader's analysis of the density", "program": "our DFT code", "known_error": "In our tests on over 100 crystals, our DFT code's and VASP's mean charges of an element differed by 0.01 e in the median, and by about 0.3 e at most, in perchlorates, where our DFT code's match a calculation with all the electrons."}, "notes": ["Sites are numbered by element in the order of the structure's list, and are given only where an element's atoms differ by 0.05 e or more.", "A Bader charge is not an oxidation state: in a salt it's usually smaller, and in an alloy it also counts how the atoms share the space.", "Our own script averages the atoms' charges, and gives any maximum of the density on a bond between two like atoms of a non-metal or metalloid to those atoms.", "Electrons between the atoms, as in an electride, count as an atom's unless the density has a maximum there.", "The values leave out spin–orbit coupling."], "caution": "The crystal's structure or ground state is in some doubt; see the notes after the results.", "values": {"mean_charges_e": {"Mg": 0.97, "Si": -3.09, "Bi": -2.62}, "charges_of_unlike_sites_e": {"Mg1": 0.79, "Mg2": 1.0, "Mg3": 0.87, "Mg4": 1.07}, "mean_basin_volumes_Å3": {"Mg": 12.6, "Si": 48.6, "Bi": 52.0}, "electrons_outside_the_atoms_per_formula_unit": 7.9}, "structure": {"cell": {"a": 6.301, "c": 10.319}, "sites": [["Mg", "2g", 0, 0, 0.251], ["Mg", "3j", 0.8357, 0.1643, 0], ["Mg", "3k", 0.8327, 0.1673, 0.5], ["Mg", "6n", 0.4998, 0.5002, 0.2383], ["Si", "1c", "1/3", "2/3", 0], ["Bi", "1d", "1/3", "2/3", 0.5]], "relaxed_in": "r²SCAN", "starting_structure": "a calculated one from the Alexandria database"}, "ground_state": {"method": "r²SCAN", "program": "our DFT code", "energy_above_hull_meV_per_atom": 101, "magnetic_order": "none"}, "notes_on_the_results": {"notes": ["The density has maxima away from the nuclei, whose 7.90 electrons per formula unit belong to no atom.", "The basins leave out 22% of the cell, where the density is under 0.001 electrons per bohr³ or belongs to no atom.", "The remaining notes are on the crystal's structure and ground state.", "Learned potentials relaxed some other structures of this formula and put them higher, and DFT didn't calculate them, so one may still be lower."]}, "run_times": {"this_property": ["Our DFT code, r²SCAN single point with Bader charges (16 atoms, 847 k-points): 46 s on 16 vCPUs (Intel Xeon)."]}}